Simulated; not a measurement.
{"formula": "HfZrCuSi4", "space_group": "Cmcm", "property": "surface energy and work function", "of": {"face": "(1 1 0)", "termination": "Hf, with Si at 0.24 Å beneath it as cut"}, "method": {"name": "r²SCAN on a slab", "program": "dft", "known_error": "In our r²SCAN tests, work functions were 0.2 eV too low on average and up to 0.7 (37 faces of 16 crystals), and five elements' mean surface energies within 21% of measurement; compounds' are untested."}, "notes": ["The surface stress is rough: in our test on one face of a metal, it went from 0.8 to 1.9 N/m with the mesh and the thickness.", "The cut breaks 13.3 Hf–Si (2.69 to 2.94 Å), 9.9 Zr–Si (2.75 to 2.80 Å), 6.6 Si–Si (2.60 Å), 3.3 Cu–Cu (2.60 Å), 3.3 Cu–Si (2.38 Å), 3.3 Hf–Hf (3.53 Å) and 3.3 Zr–Cu (3.04 Å) bonds per nm², for the two new faces together.", "The slab is bare and stoichiometric. A learned potential (PET-OMat) chose its cut and starting positions, from which r²SCAN relaxed it. A reconstruction may have been missed, and no other thickness was tried.", "The values leave out spin–orbit coupling."], "values": {"surface_energy_J_per_m2": 2.03, "work_function_eV": 3.9, "tensile_surface_stress_averaged_over_directions_N_per_m": 0.9, "outer_atoms_move_out_from_slab_middle_A": {"Hf": -0.23}}, "structure": {"cell": {"a": 3.676, "b": 32.714, "c": 3.666}, "sites": [["Hf", "4c", 0, 0.0461, 0.25], ["Zr", "4c", 0, 0.3242, 0.25], ["Cu", "4c", 0, 0.75, 0.25], ["Si", "4c", 0, 0.2038, 0.25], ["Si", "4c", 0, 0.476, 0.25], ["Si", "4c", 0, 0.6111, 0.25], ["Si", "4c", 0, 0.8887, 0.25]], "relaxed_in": "r²SCAN", "starting_structure": "a calculated one, made by putting other elements into a structure from the Materials Project or the Crystallography Open Database and relaxing it with the learned potential PET-OMat", "slab": {"atoms": 42, "thickness_A": 11.0, "surface_cell": {"a": 3.67, "b": 16.46, "gamma": 90.0}}}, "ground_state": {"method": "r²SCAN", "program": "dft", "energy_above_hull_meV_per_atom": 7, "magnetic_order": "none"}, "run_times": {"this_property": ["The learned potential PET-OMat, first guess at the structure, which DFT may not use (14 atoms): 8 s on 4 vCPUs (Intel Xeon).", "The learned potential PET-OMat, screening and relaxations of candidate slabs, 4 runs (at most 112 atoms): from 33 s (1 face) to 4.8 min (15 faces) on 16 vCPUs (AMD EPYC), summing to 7.3 min.", "r²SCAN relaxation in a fixed cell (14 atoms, 100 k-points, cell with vacuum, 4 steps): 24 s on 4 vCPUs (Intel Xeon 6975P-C).", "r²SCAN relaxation in a fixed cell, 2 runs (42 atoms, 30 k-points, cell with vacuum, 6 steps): 97 s to 1.7 min each on 16 vCPUs (Intel Xeon).", "r²SCAN single point (14 atoms, 225 k-points, cell with vacuum): 86 s on 4 vCPUs (Intel Xeon Platinum 8124M).", "r²SCAN single point (14 atoms, 900 k-points): 3 s on one H100 GPU.", "r²SCAN single point, 4 runs: from 18 s (14 atoms, 1,080 k-points) to 2.0 min (42 atoms, 60 k-points, cell with vacuum) on 16 vCPUs, summing to 4.0 min.", "Together these used 4.0 vCPU-hours and 3 s of an H100.", "These runs were for 3 cuts of its faces together."]}}